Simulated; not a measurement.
{"formula": "Na2Cu2F7", "space_group": "Imma", "property": "relaxed structure and formation energy", "method": {"name": "r²SCAN", "program": "dft", "known_error": "On oxides and halides in our tests, it missed measured formation enthalpies by 0.07 eV per atom and volumes by 1% on average. Its competing phases and elements may have used any of our builds. Put on one zero, their energies agreed within 0.13 meV per atom in nine of ten, but about one magnetic run in fifty ended in another state."}, "notes": ["A learned potential took the relaxation's first steps, and DFT finished it. No distortion of lower symmetry was looked for, except any that an order of spins or orbitals brings, so the crystal may be unstable against one.", "The hull is built from a list of measured and predicted phases of these elements, in the same method. Most of those were relaxed by a learned potential and then loosely by DFT, which in a few left the potential's cell as it was.", "In our tests the cohesive energies of 22 transition metals missed by 0.4 eV per atom on average, and a compound carries its elements' errors in proportion.", "A label such as Na1 counts that element's sites, in the structure's order.", "The formation energy is relative to bcc Na, fcc Cu and F₂ molecules.", "Our list of phases has no other structure of this formula, so none was compared.", "Without a U, r²SCAN can turn an insulating oxide or halide with moments into a metal.", "r²SCAN can give a metal moments that are too large, or that the real one lacks, and can choose the wrong order."], "caution": "Some of these results are doubtful; see the notes after them.", "structure": {"cell": {"a": 7.199, "b": 10.13, "c": 7.277}, "sites": [["Na", "4a", 0, 0, 0], ["Na", "4c", 0.25, 0.25, 0.25], ["Cu", "4b", 0, 0, 0.5], ["Cu", "4d", 0.25, 0.25, 0.75], ["F", "4e", 0, 0.25, 0.8358], ["F", "8h", 0, 0.0925, 0.2734], ["F", "16j", 0.2078, 0.1187, 0.5667]], "relaxed_in": "r²SCAN", "before_relaxation": {"source": "a calculated one from the Alexandria database", "space_group": "Imma", "cell": {"a": 7.305, "b": 10.275, "c": 7.396}, "sites": [["Na", "4a", 0, 0, 0], ["Na", "4c", 0.25, 0.25, 0.25], ["Cu", "4b", 0, 0, 0.5], ["Cu", "4d", 0.25, 0.25, 0.75], ["F", "4e", 0, 0.25, 0.8454], ["F", "8h", 0, 0.0937, 0.2719], ["F", "16j", 0.2064, 0.1177, 0.5647]]}}, "values": {"formation_energy_eV_per_atom": -2.257, "energy_above_hull_meV_per_atom": 0, "cohesive_energy_eV_per_atom": 3.72, "band_gap_eV": 0.0, "states_at_fermi_level_per_eV_per_atom": 0.12, "unenhanced_sommerfeld_coefficient_mJ_per_K2_per_mol_of_atoms": 0.29, "density_g_per_cm3": 3.83, "volume_Å3_per_atom": 12.06, "magnetic_order": "antiferromagnetic", "kind_of_order_is_decided_in_this_method": true, "net_moment_μB_per_formula_unit": 0.0, "dimensions_of_bonding": 3, "is_polar": false, "nearest_neighbours_Å": {"Cu–F": 1.9, "Na–F": 2.2}, "neighbours": {"Na1": "8 F (2 at 2.20, 4 at 2.47 and 2 at 2.80 Å, the nearest two 180° apart) [NaF₈ hexagonal bipyramid]", "Na2": "8 F (4 at 2.41 and 4 at 2.68 Å) [distorted NaF₈ cube]", "Cu1": "6 F (2 at 1.90 and 4 at 1.98 Å) [CuF₆ octahedron, angles 82 to 98°]", "Cu2": "6 F (2 at 1.90 and 4 at 1.91 Å) [CuF₆ octahedron, angles 85 to 95°]", "F1": "2 Cu at 1.90 Å (142° apart) and 2 Na at 2.80 Å", "F2": "1 Cu at 1.90 Å and 3 Na (1 at 2.20 and 2 at 2.41 Å)", "F3": "2 Cu at 1.91 and 1.98 Å (136° apart) and 2 Na at 2.47 and 2.68 Å"}, "shortest_distances_of_other_pairs_Å": {"Na–Na": 3.6, "Na–Cu": 3.6, "Cu–Cu": 3.6}, "lowest_mixture_of_other_formulas": [{"formula": "Na3CuF6", "space_group": "P2_1/c", "share_of_atoms": 0.455, "formation_energy_eV_per_atom": -2.532, "structure_is_from": "the Materials Project"}, {"formula": "NaCu2F6", "space_group": "C2/m", "share_of_atoms": 0.409, "formation_energy_eV_per_atom": -2.055, "structure_is_from": "Alexandria"}, {"formula": "CuF2", "space_group": "P2_1/c", "share_of_atoms": 0.136, "formation_energy_eV_per_atom": -1.833, "structure_is_from": "the Materials Project"}], "energy_above_that_mixture_meV_per_atom": -15}, "notes_on_the_results": {"notes": ["The states at the Fermi level are averaged over about 0.1 eV. Its bands overlap so little that this average may be what gives it most of them, so they and the Sommerfeld coefficient are only rough.", "Through its 8 F, Na1 shares edges with 4 Na and 6 Cu, and corners with 2 Na and 2 Cu. Through its 8 F, Na2 shares edges with 6 Na and 6 Cu. Through its 6 F, Cu1 shares edges with 6 Na, and corners with 2 Na and 4 Cu (Cu–F–Cu 136°). Through its 6 F, Cu2 shares edges with 6 Na, and corners with 6 Cu (Cu–F–Cu 136 to 142°).", "The relaxed crystal is itself among the listed phases, one from Alexandria.", "In its magnetic order, a distortion strains the crystal by up to 1.0% and shifts atoms by up to 0.03 Å, which is averaged out in the structure that is given. Before that averaging, Cu2 has 6 F (2 at 1.88, 2 at 1.90 and 2 at 1.93 Å).", "Any gap is under 0.05 eV, as the valence and conduction bands touch or nearly do. They are at most 0.01 eV apart."]}, "run_times": {"relaxation_and_ground_state": ["The learned potential PET-MAD, first guess at the structure, which DFT may not use (22 atoms): 14 s on 4 vCPUs (AMD EPYC).", "r²SCAN single point, 5 runs (22 atoms): from 6 s (4×4×4 k-mesh, light settings) to 34 s (4×4×4 k-mesh, spin-polarised, light settings) on 4 vCPUs, summing to 1.9 min.", "r²SCAN single point, 13 runs (spin-polarised): from 10 s (22 atoms, 4×4×4 k-mesh, light settings) to 32 s (22 atoms, 7×7×7 k-mesh) on 16 vCPUs, summing to 4.1 min.", "r²SCAN relaxation, 3 runs (22 atoms, 144 k-points, spin-polarised): from 13 s (5 steps) to 72 s (6 steps) on 16 vCPUs, summing to 1.9 min.", "r²SCAN single point with band energies, 2 runs (22 atoms, 7×7×7 k-mesh, spin-polarised): 47 s (bands at 52 k-points) and 1.8 min (bands at 425 k-points) on 16 vCPUs.", "Together these used 2.4 vCPU-hours."]}}